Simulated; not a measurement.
{"property": "binding energies and charge levels of a defect pair", "host": "α-quartz SiO₂", "formula": "SiO2", "space_group": "P3_221", "defect": "F on a site of O next to a vacancy of Si", "symbol": "F_O–v_Si", "method": "The defects' values and the gaps are calculated by DFT, and not measured. The main ones are the hybrid HSE06's, with PBE0's and r²SCAN's beside them where those were obtained. The program is the DFT code, a plane-wave PAW code, at 420 eV, with one mean-value k-point in each supercell. In every functional the cell is held at r²SCAN's lattice, and the host's sites and the distances between them are r²SCAN's. At each charge r²SCAN relaxed many starts in the small cell (sites, bonds made or broken, spins and random moves), and the best of those in the main cell. HSE06 then relaxed the best few at the charges that might be stable, with further starts where a carrier might settle on one atom. PBE0, whose gap is wider, relaxed HSE06's lowest states again. Charged cells have Kumagai and Oba's correction (Phys. Rev. B 89, 195205), by our own code, with the static permittivity. Band edges are the perfect crystal's in the same functional, a hybrid's from a coarse mesh plus r²SCAN's change to a fine one, and they aren't shifted to the measured gap. As a check of the size, r²SCAN's lowest structures were relaxed again in the large cell. There is no spin–orbit coupling, dispersion term or vibrational energy. Each run's spin is collinear and fixed. Open shells with no net spin were tried only on dangling bonds in a covalent crystal, or where some moments had turned over by themselves. Holes on separate anions were mostly tried only with parallel spins, so their net spin is undecided.", "known_error": "Against 60 measured levels of pairs, most of them in Si and none a deep one in an oxide, this method's HSE06 missed by 0.09 eV on average and by at most 0.42, so close levels or spins may be in the wrong order, and 14 of the 60 came out metastable or at or beyond a band's edge. Against 18 measured binding energies HSE06 missed by 0.21 eV on average and by at most 0.74, nearly always binding too strongly. Other functionals' values weren't checked against measurements. Levels in wide-gap oxides and nitrides are probably less sure, since they move with the share of exact exchange. The large cell moved about 95% of r²SCAN's levels and bindings by 0.09 eV or less, though it tends to move a layered host's further. Searching 61 defects again, with three times the random moves, found a lower state in HSE06 for 5 of them, by 0.2 to 0.5 eV, and at 7 of 183 stable charges.", "definitions": "The two parts are nearest neighbours of their kinds of site, and an interstitial lies beside its partner or on an atom beside it. A binding energy is the separate parts' energy less the pair's, so it's positive where they attract. At a fixed charge the parts share it in the cheapest way that their counted states allow, which may leave a hole (h⁺) or an electron (e⁻) to the crystal. At a given Fermi level each has its own stable charge, and electrons come and go at that level. A neutral defect is the lowest of its neutral state and its charged ones with their carriers given to the crystal, at the band's edge or self-trapped. Each charge has the lowest sites, shape and spin that were found for it, so a level may join states on unlike sites. Levels are thermodynamic. Stable charges, structures and unlabelled values are HSE06's. A level at or just beyond an edge is of a localised state, and may lie inside the real gap, above all where HSE06's is too narrow. Another functional's values are for the same charges, from its own valence band, and may lie outside its own gap. They're left out where no such state was obtained in it, or its lowest isn't counted. A state isn't counted if a carrier has over 30% of its weight spread on the far half of the atoms, so shallow, hydrogen-like levels are missing, and such a donor or acceptor shows as charged across the gap. Nor is one in which the host breaks down at an extreme charge, by joining its anions with more holes than the parts bring or by further atoms leaving their sites, though most that have a milder charge's shape do count, as do most pairs with v_O at +2. Such states weren't searched in full. A state's energy is its cell's less the perfect cell's, with its electrons exchanged at the valence band's top and no reservoir for its atoms. Its nearest atoms are in Å from its middle. An atom's moment is the spin in its share of the cell, which can be a neighbour's dangling bond's. A small v is a vacancy.", "notes_with_values_in_HSE06_unless_they_name_another_method": ["Some of these results are doubtful; see the notes after them."], "band_gap_eV": {"HSE06": 7.78, "PBE0": 8.55, "r2SCAN": 6.6}, "binding_energies": {"at_fixed_charge": [{"reaction": "F_O(+1) + v_Si(0) → F_O–v_Si(+1)", "binding_eV": {"HSE06": 3.02, "PBE0": 3.02, "r2SCAN": 3.04}}, {"reaction": "F_O(+1) + v_Si(-1) → F_O–v_Si(0)", "binding_eV": {"HSE06": 4.71, "PBE0": 4.71, "r2SCAN": 4.58, "r2SCAN_in_the_large_cell": 4.46}}, {"reaction": "F_O(+1) + v_Si(-2) → F_O–v_Si(-1)", "binding_eV": {"HSE06": 5.26, "PBE0": 5.26, "r2SCAN": 5.13, "r2SCAN_in_the_large_cell": 5.27}}, {"reaction": "F_O(+1) + v_Si(-3) → F_O–v_Si(-2)", "binding_eV": {"HSE06": 5.95, "PBE0": 5.94, "r2SCAN": 5.82, "r2SCAN_in_the_large_cell": 5.94}}, {"reaction": "F_O(-1) + v_Si(-2) → F_O–v_Si(-3)", "binding_eV": {"HSE06": 6.05, "PBE0": 6.05, "r2SCAN": 6.16, "r2SCAN_in_the_large_cell": 6.06}}], "by_fermi_level_in_HSE06": [{"fermi_level": "the valence band's top", "reaction": "F_O(+1) + v_Si(0) → F_O–v_Si(+1)", "doubt": "Undecided, since in HSE06 it would move by -2.1 eV with the rearranged states that aren't counted.", "binding_eV": {"HSE06": 3.02}}, {"fermi_level": "mid-gap", "reaction": "F_O(+1) + v_Si(0) + 2 e⁻ → F_O–v_Si(-1)", "binding_eV": {"HSE06": 4.52}}, {"fermi_level": "the conduction band's bottom", "reaction": "F_O(-1) + v_Si(-4) → F_O–v_Si(-3) + 2 e⁻", "binding_eV": {"HSE06": 1.31}}], "between_neutral_defects_in_HSE06": {"binding_eV": {"HSE06": 5.82}, "with_their_carriers_in_the_crystal": []}}, "stable_charges_in_HSE06": [1, 0, -1, -2, -3], "charge_transition_levels": [{"transition": "(+1/0)", "above_valence_band_eV": {"HSE06": 2.65, "PBE0": 3.04, "r2SCAN": 1.75, "r2SCAN_in_the_large_cell": 1.61}, "below_conduction_band_in_HSE06_eV": 5.13}, {"transition": "(0/-1)", "above_valence_band_eV": {"HSE06": 3.64, "PBE0": 4.04, "r2SCAN": 2.8, "r2SCAN_in_the_large_cell": 2.78}, "below_conduction_band_in_HSE06_eV": 4.15}, {"transition": "(-1/-2)", "above_valence_band_eV": {"HSE06": 4.71, "PBE0": 5.11, "r2SCAN": 3.56, "r2SCAN_in_the_large_cell": 3.61}, "below_conduction_band_in_HSE06_eV": 3.07}, {"transition": "(-2/-3)", "above_valence_band_eV": {"HSE06": 4.87, "PBE0": 5.26, "r2SCAN": 4.04, "r2SCAN_in_the_large_cell": 4.22}, "below_conduction_band_in_HSE06_eV": 2.92}], "parts_alone": {"F_O": {"stable_charges_in_HSE06": [1, -1], "charge_transition_levels": [{"transition": "(+1/-1)", "above_valence_band_eV": {"HSE06": 5.18, "PBE0": 5.58, "r2SCAN": 4.31, "r2SCAN_in_the_large_cell": 4.31}, "below_conduction_band_in_HSE06_eV": 2.6}], "levels_of_metastable_charges_between": [{"transition": "(+1/0)", "above_valence_band_eV": {"HSE06": 5.45, "PBE0": 5.85, "r2SCAN": 4.51, "r2SCAN_in_the_large_cell": 4.53}, "below_conduction_band_in_HSE06_eV": 2.33}, {"transition": "(0/-1)", "above_valence_band_eV": {"HSE06": 4.91, "PBE0": 5.3, "r2SCAN": 4.1, "r2SCAN_in_the_large_cell": 4.08}, "below_conduction_band_in_HSE06_eV": 2.88}]}, "v_Si": {"stable_charges_in_HSE06": [0, -2, -3, -4], "charge_transition_levels": [{"transition": "(0/-2)", "above_valence_band_eV": {"HSE06": 4.26, "PBE0": 4.66, "r2SCAN": 3.32}, "below_conduction_band_in_HSE06_eV": 3.52}, {"transition": "(-2/-3)", "above_valence_band_eV": {"HSE06": 5.4, "PBE0": 5.79, "r2SCAN": 4.24, "r2SCAN_in_the_large_cell": 4.29}, "below_conduction_band_in_HSE06_eV": 2.39}, {"transition": "(-3/-4)", "above_valence_band_eV": {"HSE06": 5.43, "PBE0": 5.83, "r2SCAN": 4.71, "r2SCAN_in_the_large_cell": 4.36}, "below_conduction_band_in_HSE06_eV": 2.35}], "levels_of_metastable_charges_between": [{"transition": "(0/-1)", "above_valence_band_eV": {"HSE06": 4.34, "PBE0": 4.73, "r2SCAN": 3.29}, "below_conduction_band_in_HSE06_eV": 3.44}, {"transition": "(-1/-2)", "above_valence_band_eV": {"HSE06": 4.19, "PBE0": 4.59, "r2SCAN": 3.35, "r2SCAN_in_the_large_cell": 3.59}, "below_conduction_band_in_HSE06_eV": 3.59}]}}, "states": [{"method": "HSE06", "charge": 1, "stable_for_fermi_levels_eV": [0.0, 2.65], "net_spin_μB": 0, "structure": "One O lies between the sites, with 2 O at 1.40 to 1.44 Å. One Si lies between the sites, with 4 O at 1.58 to 1.82 Å. One F lies on a 2-fold site of O, with 1 Si at 1.57 Å. A 4-fold site of Si is empty, 1.32 Å from the O, 4.42 Å from the Si and 1.82 Å from the F. A 2-fold site of O is empty, 2.22 Å from the O, 3.01 Å from the Si and 2.69 Å from the F. A 4-fold site of Si is empty, 3.78 Å from the O, 1.39 Å from the Si and 3.48 Å from the F.", "energy_eV": {"HSE06": 404.868}, "of_which_Kumagai_Oba_correction_eV": 0.211, "nearest_atoms": ["O 0.06 -0.89 -2.15", "Si -0.70 2.26 1.83", "F 1.36 -1.64 0.54", "O -0.14 -2.16 -1.61", "O 1.49 -0.66 -2.15", "Si 1.84 -3.07 0.97", "O -1.10 2.89 0.44", "O 0.82 1.85 1.91", "O -1.62 1.04 2.30", "O -1.09 3.55 3.06"], "next_state_found": {"method": "HSE06", "higher_by_eV": {"HSE06": 0.15}, "net_spin_μB": 0, "structure": "One O lies between the sites, with 2 O at 1.39 to 1.45 Å. One F lies 0.32 Å from a 2-fold site of O, with 1 Si at 1.56 Å. One Si lies between the sites, with 4 O at 1.58 to 1.82 Å. A 4-fold site of Si is empty, 3.63 Å from the O, 4.19 Å from the F and 1.38 Å from the Si. A 4-fold site of Si is empty, 1.43 Å from the O, 1.92 Å from the F and 4.42 Å from the Si. A 2-fold site of O is empty, 2.31 Å from the O, 2.97 Å from the F and 2.99 Å from the Si."}}, {"method": "HSE06", "charge": 0, "stable_for_fermi_levels_eV": [2.65, 3.64], "net_spin_μB": 1, "structure": "One F lies 0.40 Å from a 2-fold site of O, with 1 Si at 1.57 Å. A 4-fold site of Si is empty, 2.00 Å from the F. Of the host's other atoms, these have drawn together: O–O from 2.65 to 1.44 Å. Its largest moments, in μB, are 0.92 on O.", "energy_eV": {"HSE06": 407.519}, "of_which_Kumagai_Oba_correction_eV": 0, "nearest_atoms": ["F -0.59 0.36 -0.72", "O 1.18 0.56 1.26", "Si -2.02 -0.10 -1.18", "O 2.28 -0.20 0.70", "O -0.01 -2.00 1.29"], "next_state_found": {"method": "HSE06", "higher_by_eV": {"HSE06": 0.04}, "net_spin_μB": 1, "structure": "One O lies between the sites, with 2 Si at 1.68 Å. One F lies on a 2-fold site of O, with 1 Si at 1.57 Å. One O lies 0.74 Å from a 2-fold site of O, with 1 O at 1.32 Å. A 2-fold site of O is empty, 1.69 Å from the O, 2.87 Å from the F and 2.94 Å from the O. A 4-fold site of Si is empty, 1.63 Å from the O, 1.86 Å from the F and 1.74 Å from the O. A 2-fold site of O is empty, 1.34 Å from the O, 2.77 Å from the F and 2.24 Å from the O. Its largest moments, in μB, are 0.71 on O and 0.27 on O."}}, {"method": "HSE06", "charge": -1, "stable_for_fermi_levels_eV": [3.64, 4.71], "net_spin_μB": 0, "structure": "One O lies between the sites, with 2 Si at 1.60 to 1.82 Å. One F lies 0.35 Å from a 2-fold site of O, with 1 Si at 1.57 Å. A 2-fold site of O is empty, 1.43 Å from the O and 2.96 Å from the F. A 4-fold site of Si is empty, 2.87 Å from the O and 1.96 Å from the F. The two empty sites are 1.61 Å apart. Those two atoms are 3.61 Å apart. Of the host's other atoms, these have drawn together: O–O from 2.65 to 1.44 Å and Si–Si from 3.06 to 2.49 Å.", "energy_eV": {"HSE06": 411.155}, "of_which_Kumagai_Oba_correction_eV": 0.486, "nearest_atoms": ["O -0.59 -1.70 0.44", "F -0.43 1.47 -1.29", "O 1.35 1.77 0.61", "Si -1.86 1.04 -1.78", "Si -1.04 -1.49 1.97", "O 2.42 0.96 0.07", "Si -1.62 -3.18 0.25", "O -2.12 -2.70 1.84"], "next_state_found": {"method": "HSE06", "higher_by_eV": {"HSE06": 0.07}, "net_spin_μB": 0, "structure": "One F lies 0.41 Å from a 2-fold site of O, with 1 Si at 1.56 Å. A 4-fold site of Si is empty, 2.01 Å from the F. Of the host's other atoms, these have drawn together: O–O from 2.65 to 1.44 Å."}}, {"method": "HSE06", "charge": -2, "stable_for_fermi_levels_eV": [4.71, 4.87], "net_spin_μB": 1, "structure": "One O lies between the sites, with 2 Si at 1.60 to 1.81 Å. One F lies on a 2-fold site of O, with 1 Si at 1.56 Å. A 2-fold site of O is empty, 1.46 Å from the O and 2.86 Å from the F. A 4-fold site of Si is empty, 2.87 Å from the O and 1.84 Å from the F. The two empty sites are 1.61 Å apart. Those two atoms are 3.49 Å apart. Of the host's other atoms, these have drawn together: Si–Si from 3.06 to 2.48 Å. Its largest moments, in μB, are 0.64 on O and 0.32 on O.", "energy_eV": {"HSE06": 415.867}, "of_which_Kumagai_Oba_correction_eV": 1.594, "nearest_atoms": ["O -0.66 -1.66 0.39", "F -0.34 1.40 -1.25", "O 0.87 1.84 1.12", "Si -1.78 1.06 -1.74", "Si -1.02 -1.47 1.94", "O 2.45 0.72 -0.11", "Si -1.64 -3.18 0.25", "O -2.06 -2.73 1.87"], "next_state_found": {"method": "HSE06", "higher_by_eV": {"HSE06": 0.25}, "net_spin_μB": 1, "structure": "One O lies between the sites, with 2 Si at 1.60 to 1.82 Å. One F lies on a 2-fold site of O, with 1 Si at 1.56 Å. A 2-fold site of O is empty, 1.46 Å from the O and 2.75 Å from the F. A 4-fold site of Si is empty, 2.85 Å from the O and 1.85 Å from the F. The two empty sites are 1.61 Å apart. Those two atoms are 3.84 Å apart. Of the host's other atoms, these have drawn together: Si–Si from 3.06 to 2.48 Å. Its largest moments, in μB, are 0.50 on O and 0.44 on O."}}, {"method": "HSE06", "charge": -3, "stable_for_fermi_levels_eV": [4.87, 7.78], "net_spin_μB": 0, "structure": "One Si lies between the sites, with 4 O at 1.60 to 1.63 Å. One O lies between the sites, with 2 Si at 1.60 to 1.62 Å. One O lies between the sites, with 2 Si at 1.58 to 1.83 Å. One F lies on a 2-fold site of O, with 1 Si at 1.56 Å. A 4-fold site of Si is empty, 1.68 Å from the Si, 2.43 Å from the O and 5.18 Å from the O. A 4-fold site of Si is empty, 2.80 Å from the Si, 2.45 Å from the O and 2.66 Å from the O. A 2-fold site of O is empty, 1.74 Å from the Si, 1.14 Å from the O and 3.76 Å from the O. A 2-fold site of O is empty, 2.71 Å from the Si, 1.54 Å from the O and 1.47 Å from the O.", "energy_eV": {"HSE06": 420.733}, "of_which_Kumagai_Oba_correction_eV": 3.119, "nearest_atoms": ["Si -0.77 -0.96 1.13", "O 0.56 -0.48 0.39", "O 1.41 1.57 -1.31", "F -1.64 1.90 -1.72", "Si 1.59 0.71 0.01", "Si -2.46 2.35 -2.97", "O -0.85 -2.57 1.18", "O -1.01 -0.44 2.64", "O -2.00 -0.36 0.25", "O 1.01 -2.21 3.71", "O -1.12 -0.72 -2.64", "Si 2.31 2.23 -2.76"], "next_state_found": {"method": "HSE06", "higher_by_eV": {"HSE06": 0.55}, "net_spin_μB": 0, "structure": "One O lies between the sites, with 2 Si at 1.60 to 1.81 Å. One F lies on a 2-fold site of O, with 1 Si at 1.55 Å. A 2-fold site of O is empty, 1.47 Å from the O and 2.70 Å from the F. A 4-fold site of Si is empty, 2.85 Å from the O and 1.67 Å from the F. The two empty sites are 1.61 Å apart. Those two atoms are 3.30 Å apart. Of the host's other atoms, these have drawn together: Si–Si from 3.06 to 2.48 Å."}}], "search": {"charges_tried": [-5, -4, -3, -2, -1, 0, 1, 2, 3], "r2SCAN_relaxations_in_the_small_cell": 502, "r2SCAN_relaxations_in_the_main_cell": 60, "HSE06_relaxations": 34}, "host_crystal": {"lattice": "relaxed in r²SCAN", "primitive_cell_Å": ["4.9208 0.0000 0.0000", "-2.4604 4.2615 0.0000", "0.0000 0.0000 5.4165"], "atoms_Å": ["Si 2.3079 0.0000 3.6110", "Si -1.1539 1.9987 1.8055", "Si 1.3064 2.2628 0.0000", "O -1.0889 3.1153 2.9720", "O 0.3069 1.7608 1.1665", "O 0.7820 3.6469 4.7775", "O 3.2424 0.6146 2.4444", "O 1.3715 1.1462 4.2499", "O 2.7673 2.5007 0.6389"], "static_permittivity_in_r2SCAN_xx_yy_zz": [4.4, 4.4, 4.6], "supercells": {"small": {"atoms": 72, "nearest_image_Å": 10.1}, "main": {"atoms": 144, "nearest_image_Å": 13, "matrix": [[-2, 1, 0], [-2, -3, 0], [2, 1, 2]], "k_point": [0.23, -0.23, -0.25]}, "large": {"atoms": 288, "nearest_image_Å": 16.9}}}, "notes_on_the_results": {"notes_with_values_in_HSE06_unless_they_name_another_method": ["F_O–v_Si(-3) has a charge correction of 3.1 eV, so its energy is less sure.", "F_O–v_Si(-3) fits a point charge poorly, so its correction may be off by 0.3 eV, by a rough estimate.", "F_O–v_Si(+2) has a state in which atoms of the host have joined or left their sites to take the further holes, which isn't counted. It would lie under the less positive charges for a Fermi level below 1.31 eV.", "F_O–v_Si(+3) has a state in which atoms of the host have joined or left their sites to take the further holes, which isn't counted. It would lie under the less positive charges for a Fermi level below 0.33 eV.", "F_O(0) has more of the host's atoms off their sites than at +1, so its further carriers may be held by the rearranged host as much as by the defect.", "v_Si(-2) has more of the host's atoms off their sites than at -4, so its further carriers may be held by the rearranged host as much as by the defect.", "v_Si(-3) has a charge correction of 3.2 eV, so its energy is less sure.", "v_Si(-3) fits a point charge poorly, so its correction may be off by 0.3 eV, by a rough estimate.", "v_Si(-4) moves, in r²SCAN, by -0.25 eV in the large cell, so its energy isn't converged with the size.", "v_Si(-4) has a charge correction of 5.5 eV, so its energy is less sure.", "v_Si(-4) fits a point charge poorly, so its correction may be off by 0.4 eV, by a rough estimate.", "v_Si(+1) has a state in which atoms of the host have joined or left their sites to take the further holes, which isn't counted. It would lie under the less positive charges for a Fermi level below 1.34 eV.", "v_Si(+2) has a state in which atoms of the host have joined or left their sites to take the further holes, which isn't counted. It would lie under the less positive charges for a Fermi level below 1.71 eV."]}, "run_times": ["search of many r²SCAN relaxations, four at a time, in the small cell, 15 runs (71 to 72 atoms): 514 to 1,796 s each on 16 vCPUs (AMD EPYC).", "r²SCAN relaxation, in the main cell, 61 runs: 29 to 448 s each on 8 vCPUs (AMD EPYC, Intel Xeon).", "HSE06 band edges, in the primitive cell (9 atoms): 14 s on 32 vCPUs (AMD EPYC).", "r²SCAN band edges, in the primitive cell, 2 runs (9 atoms): 5 to 16 s each on 32 vCPUs (AMD EPYC).", "HSE06 relaxation, in the main cell, 35 runs: 5 to 20 s each on one H100.", "r²SCAN relaxation, in the large cell: 27 s on 32 vCPUs (AMD EPYC).", "r²SCAN relaxation, in the large cell, 5 runs: 6 to 11 s each on one H100.", "PBE0 relaxation, in the main cell, 6 runs: 5 to 8 s each on one H100.", "PBE0 band edges, in the primitive cell (9 atoms): 12 s on 32 vCPUs (AMD EPYC)."]}